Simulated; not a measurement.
{"formula": "YRh2PtB", "space_group": "P4/mmm", "property": "Bader charges", "method": {"name": "r²SCAN, with Bader's analysis of the density", "program": "our DFT code", "known_error": "In our tests on over 100 crystals, our DFT code's and VASP's mean charges of an element differed by 0.01 e in the median, and by about 0.3 e at most, in perchlorates, where our DFT code's match a calculation with all the electrons."}, "notes": ["A Bader charge is not an oxidation state: in a salt it's usually smaller, and in an alloy it also counts how the atoms share the space.", "Our own script averages the atoms' charges, and gives any maximum of the density on a bond between two like atoms of a non-metal or metalloid to those atoms.", "Electrons between the atoms, as in an electride, count as an atom's unless the density has a maximum there.", "The values leave out spin–orbit coupling."], "structure": {"cell": {"a": 4.217, "c": 4.192}, "sites": [["Y", "1a", 0, 0, 0], ["Rh", "2e", 0, 0.5, 0.5], ["Pt", "1c", 0.5, 0.5, 0], ["B", "1d", 0.5, 0.5, 0.5]], "relaxed_in": "r²SCAN", "starting_structure": "a calculated one from the Open Quantum Materials Database"}, "values": {"mean_charges_e": {"Y": 1.81, "Rh": -0.5, "Pt": -0.86, "B": 0.06}, "mean_basin_volumes_Å3": {"Y": 13.3, "Rh": 17.6, "Pt": 19.9, "B": 6.2}}, "ground_state": {"method": "r²SCAN", "program": "our DFT code", "energy_above_hull_meV_per_atom": 0, "magnetic_order": "none"}, "run_times": {"this_property": ["Our DFT code, r²SCAN single point with Bader charges (5 atoms, 1,152 k-points): 19 s on 4 vCPUs (AMD EPYC)."]}}